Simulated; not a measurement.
{"formula": "SrBi4Cu3O12", "space_group": "Im-3", "property": "magnetic moments under pressure", "method": {"name": "r²SCAN, from cells of slightly less and more volume with the shape and atoms relaxed, at 0 K", "program": "dft", "known_error": "In our tests of r²SCAN on three strongly magnetic metals, the net moment's fall with pressure was within 12% of the measured one in two of them, but three times too small in YFe₂, and in 29 crystals whose d ln m/d ln V was 1 or more, another meta-GGA found no magnetic order in half, and typically differed by a factor of two in the rest."}, "notes": ["The values leave out spin–orbit coupling.", "The remaining notes are on the crystal's structure and ground state.", "r²SCAN binds monovalent Cu in oxides too weakly against divalent Cu and the metal, by about 0.1 eV for each Cu atom in our test against measurement. So it makes Cu₂O unstable against CuO and Cu, though the real one is stable.", "Without a U, r²SCAN can turn an insulating oxide or halide with moments into a metal.", "r²SCAN can give a metal moments that are too large, or that the real one lacks, and can choose the wrong order."], "structure": {"cell": {"a": 8.117}, "sites": [["Sr", "2a", 0, 0, 0], ["Bi", "8c", 0.25, 0.25, 0.25], ["Cu", "6b", 0, 0.5, 0.5], ["O", "24g", 0, 0.158, 0.3193]], "relaxed_in": "r²SCAN", "starting_structure": "a calculated one from the Alexandria database"}, "values": {"log_moment_slope_with_log_volume": -0.98, "hydrostatic_bulk_modulus_GPa": 147}, "ground_state": {"method": "r²SCAN", "program": "dft", "energy_above_hull_meV_per_atom": 82, "magnetic_order": "antiferromagnetic"}, "notes_on_the_results": {"notes": ["With 2% less and more volume (steps of 0.02 in ln V), and the shape and atoms relaxed, in the same magnetic order, the pressure changes by +3.08 and −2.81 GPa, which is a bulk modulus of 147 GPa.", "The integral of the spin density's size, which is 0.13 μB per atom, changes by +1.74% when squeezed and by −2.16% when stretched, so d ln m/d ln V is −0.98."]}, "run_times": {"this_property": ["r²SCAN relaxation in a fixed cell, 3 runs (40 atoms, 250 k-points, spin-polarised): from 86 s (4 steps) to 1.7 min (3 steps) on 16 vCPUs (Intel Xeon), summing to 4.6 min."]}}